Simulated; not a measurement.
{"reaction": "[Be(OH)2]2 → 2 Be(OH)2", "what": "Splitting the dimer of dihydroxoberyllium, in the gas", "ligands": {"OH": "hydroxo"}, "about": "Each species is calculated as one uncharged molecule in vacuum, in its lowest form found, whatever its form in a real solid, liquid or vapour. Molecules are chosen to fill series, and some have never been made.", "series": ["Splitting the dimer of M(OH)2, in the gas", "Splitting the dimer of BeZ2, in the gas"], "method": {"program": "Our DFT code, in Gaussian basis sets, with all electrons and scalar relativity (X2C).", "structures": "Shapes, conformers and spins were searched with the learned potential OrbMol-v2. The lowest few of each spin were then relaxed in PBE0-D3(BJ), which also gave the harmonic vibrations. That used x2c-TZVPPall on C and H, and the energies' basis on other atoms.", "energies": "Single points on those structures, each with a search for lower electronic states, in x2c-TZVPPall (quadruple zeta from K on) with added diffuse functions, and with no counterpoise correction. Open shells are unrestricted, and so is a singlet where that lowers it. Each species has the spin that is lowest in ωB97M-V, which is the main method. ωB97M(2) is a double hybrid.", "CCSD(T)": "On restricted Hartree–Fock orbitals, in x2c-TZVPPall, plus MP2's change on going to x2c-QZVPPall with added diffuse functions. Hf to Hg instead have cc-pwCVTZ-PP and cc-pwCVQZ-PP, with core potentials. The valence is correlated, with any shells just under it, and the rest is frozen. It isn't extrapolated to a complete basis.", "ωB97M-V in PySCF": "A repeat in a second code, PySCF, on the same structures, in def2-TZVPPD, which has core potentials beyond Kr and otherwise no relativity.", "thermal_terms": "An ideal gas at 1 bar, of rigid rotors with PBE0-D3(BJ)'s unscaled harmonic vibrations. The entropy of modes under about 100 cm⁻¹ is damped by Grimme's formula. Only one conformer counts, so entropies and free energies of floppy molecules are rough. All the methods share these terms, and the spin–orbit shift.", "charges_and_bond_orders": "Intrinsic charges and spin populations come from our DFT code's own form of intrinsic atomic orbitals, and bond orders are Wiberg–Mayer indices in similar orbitals.", "spin_orbit_coupling": "Only degenerate radicals' first-order lowering is counted, from their PBE0 orbitals, or for a free atom from our DFT code's built-in PBE atom."}, "check_against_measurements": "This reaction counts as unchecked, as the check had too few cases like it. On 20 measured enthalpies of splitting dimers (halides of Li, Na, K, Al, Ga, In, Sn and Fe, and Al2Me6), ωB97M-V is off by a mean of 5 kJ/mol (3.1%), and passes the marks that were set beforehand.", "check_of_the_search": "Of 139 random reactions that were searched again, with 2.5 times the effort and other random starts, 0 of 263 species and 2 of 32 saddles came out over 4 kJ/mol lower. The largest fall in a barrier was 41 kJ/mol (13%). The reaction enthalpies moved by a mean of 0.1 kJ/mol (0.04%). That leaves out 1 whose repeat hadn't ended.", "products_less_reactants": {"enthalpy_at_298_K_kJ_per_mol": {"ωB97M-V": 211.4, "PBE0-D3(BJ)": 217.2, "r²SCAN-D4": 219.7, "ωB97M(2)": 212.3, "CCSD(T)": 218.8, "ωB97M-V in PySCF": 211.5}, "agreement": "The 6 values agree on its sign. They span 8 kJ/mol, or 4% of ωB97M-V's.", "its_parts_kJ_per_mol": {"ωB97M-V electronic energy": 223.2, "spin–orbit shift": 0.0, "PBE0-D3(BJ) zero-point energy": -16.8, "heating to 298 K": 5.0}, "PBE0-D3(BJ)_entropy_at_298_K_J_per_mol_K": 177, "ωB97M-V_Gibbs_energy_at_1_bar_kJ_per_mol": {"298 K": 159, "500 K": 122, "700 K": 85}, "D3(BJ)_dispersion's_part_of_PBE0's_value_kJ_per_mol": 7.3}, "ceilings_on_the_rate": {"method": "A rough ceiling, as no path was searched: the equilibrium constant, times the rate at which the two products would rejoin if every collision of hard spheres 5 Å across did so, and at most kT/h. A barrier to rejoining, a change of spin or the need to line up makes the real rate lower, perhaps by powers of ten. It's the forward rate alone, in the high-pressure limit, so a small molecule at a reactor's pressure can be far slower, and a surface far faster. The rates aren't checked against measurements, and an error of 10 kJ/mol changes one 8-fold at 300 °C. The methods share their entropies, whose error can be tenfold too, and isn't in the spread.", "200 °C": {"log10_of_the_rate_per_s": {"ωB97M-V": -4.3, "PBE0-D3(BJ)": -5.0, "r²SCAN-D4": -5.3, "ωB97M(2)": -4.5, "CCSD(T)": -5.2}, "spread_across_methods_in_powers_of_ten": 0.9, "in_ωB97M-V": {"set_by": "the products' parting", "ΔH_kJ_per_mol": 211, "log10_of_the_prefactor_of_exp(−ΔH/RT)_per_s": 19.0}}, "300 °C": {"log10_of_the_rate_per_s": {"ωB97M-V": -0.3, "PBE0-D3(BJ)": -0.8, "r²SCAN-D4": -1.0, "ωB97M(2)": -0.4, "CCSD(T)": -0.9}, "spread_across_methods_in_powers_of_ten": 0.8, "in_ωB97M-V": {"set_by": "the products' parting", "ΔH_kJ_per_mol": 210, "log10_of_the_prefactor_of_exp(−ΔH/RT)_per_s": 18.9}}, "400 °C": {"log10_of_the_rate_per_s": {"ωB97M-V": 2.6, "PBE0-D3(BJ)": 2.1, "r²SCAN-D4": 1.9, "ωB97M(2)": 2.5, "CCSD(T)": 2.0}, "spread_across_methods_in_powers_of_ten": 0.6, "in_ωB97M-V": {"set_by": "the products' parting", "ΔH_kJ_per_mol": 209, "log10_of_the_prefactor_of_exp(−ΔH/RT)_per_s": 18.8}}}, "species": [{"species": "[Be(OH)2]2", "name": "dihydroxoberyllium dimer", "formula": "H4Be2O4", "spin": "singlet", "starts_relaxed": {"by the learned potential": 72, "by DFT, until clearly higher": 1}, "in_PBE0-D3(BJ)": {"bonds_to_the_centre": [{"ligand": "OH", "count": 2, "binds": "bridging", "distances_Å": {"Be–O": [1.579, 1.583]}, "sum_of_those_bonds'_orders": 0.48, "ligand's_intrinsic_charge_e": -0.8}, {"ligand": "OH", "count": 2, "distances_Å": {"Be–O": 1.451}, "bond_order": 0.43, "relaxed_force_constant_N_per_m": 428, "ligand's_intrinsic_charge_e": -0.84}], "angles_degrees": {"O–Be–O": [90, 130, 140]}, "distance_between_the_centres_Å": 2.239, "bond_order_between_the_centres": 0.0, "centre's_charge_e": {"intrinsic": 1.64, "Bader": 1.74}, "dipole_moment_D": 0.03, "highest_filled_level_eV": -8.27, "orbital_gap_eV": 7.64, "zero_point_energy_kJ_per_mol": 163.4, "entropy_at_298_K_J_per_mol_K": 355, "strongest_harmonic_infrared_bands_[cm⁻¹,km/mol]": [[334, 530], [616, 303], [948, 426], [1251, 985], [4044, 274]], "atoms_Å": "Be 0.000 0.000 0.000; O -0.278 -1.298 -0.856; H -0.019 -2.211 -0.831; O 0.717 0.408 1.194; H 1.220 -0.189 1.738; Be -1.135 -0.446 -1.878; O -0.877 0.848 -1.009; H -1.097 1.770 -1.060; O -1.818 -0.847 -3.094; H -2.314 -0.248 -3.643"}}, {"species": "Be(OH)2", "name": "dihydroxoberyllium", "formula": "H2BeO2", "spin": "singlet", "starts_relaxed": {"by the learned potential": 32, "by DFT, until clearly higher": 3}, "in_PBE0-D3(BJ)": {"bonds_to_the_centre": [{"ligand": "OH", "count": 2, "distances_Å": {"Be–O": 1.424}, "bond_order": 0.44, "relaxed_force_constant_N_per_m": 444, "ligand's_intrinsic_charge_e": -0.83}], "angles_degrees": {"O–Be–O": [176]}, "centre's_charge_e": {"intrinsic": 1.67, "Bader": 1.74}, "dipole_moment_D": 1.63, "highest_filled_level_eV": -9.04, "orbital_gap_eV": 8.43, "zero_point_energy_kJ_per_mol": 73.3, "entropy_at_298_K_J_per_mol_K": 266, "strongest_harmonic_infrared_bands_[cm⁻¹,km/mol]": [[199, 126], [308, 107], [550, 421], [1526, 404], [4032, 220]], "atoms_Å": "Be 0.000 0.000 0.000; O -0.068 -1.419 -0.103; H 0.516 -2.020 -0.550; O -0.034 1.422 0.078; H 0.311 1.998 0.750"}}], "notes_on_the_results": {"remarks": ["The dimer is bridged by 2 OH."]}, "run_times": ["search over shapes, conformers and spins, with the learned potential OrbMol-v2, 2 runs (5 to 10 atoms): 16 to 79 s each on 4 vCPUs (Intel Xeon).", "PBE0-D3(BJ) relaxations and vibrations, in our DFT code, 2 runs (5 to 10 atoms): 39 to 69 s each on 4 vCPUs (AMD EPYC).", "single points in four functionals, with PBE0's charges and bond orders, in our DFT code, 2 runs (5 to 10 atoms): 19 to 37 s each on 4 vCPUs (AMD EPYC).", "CCSD(T) in a triple-zeta basis, and MP2 in a quadruple-zeta one, in our DFT code (10 atoms): 34 s on 8 vCPUs (AMD EPYC).", "CCSD(T) in a triple-zeta basis, and MP2 in a quadruple-zeta one, in our DFT code (5 atoms): 5 s on 4 vCPUs (AMD EPYC)."]}